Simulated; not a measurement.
{"material": "amorphous Si₅₄Al₂₃La₁₈B₅ oxide", "nominal_atomic_percent": {"Al": 8.3, "B": 1.81, "La": 6.5, "O": 63.9, "Si": 19.49}, "how_its_cells_were_made": "The learned potential PET-MAD-S 1.6 cooled 6 melts of about 98 atoms (starting temperature 4100 to 4500 K) at 110 to 120 K/ps, with its pressure corrected to DFT's, to 45% of their starting temperature, and then to 300 K in a few ps. VASP, in r²SCAN+rVV10 without spin, then relaxed each glass's atoms and volume at 0 K. Springs kept the hot anions from pairing. So fast a quench leaves more disorder than a real glass has, and the composition may really crystallise or unmix.", "cell": "Number 5 of 6. One cell's values scatter about the glass's.", "atoms_in_the_cell": {"Al": 8, "B": 2, "La": 6, "O": 62, "Si": 19}, "structure": {"method": "A learned potential's quench, last relaxed in r²SCAN+rVV10 by our DFT code.", "cubic_cell_side_angstrom": 11.219, "positions_angstrom": {"Al": [[4.88, 3.08, 6.16], [1.05, 9.45, 10.52], [5.02, 9.12, 6.15], [5.98, 11.18, 11.03], [2.18, 1.8, 7.04], [10.28, 1.94, 10.48], [8.31, 4.77, 10.36], [2.29, 9.73, 5.43]], "B": [[7.35, 7.34, 6.12], [1.96, 2.65, 10.46]], "La": [[7.41, 2.16, 8.91], [9.66, 10.14, 1.48], [3.01, 5.65, 5.94], [5.31, 6.16, 8.56], [0.8, 6.22, 8.87], [5.62, 5.43, 1.7]], "O": [[5.7, 0.51, 9.37], [5.05, 4.75, 6.69], [3.13, 2.94, 6.09], [9.56, 4.12, 7.16], [10.18, 10.22, 3.58], [8.09, 6.42, 6.85], [10.88, 3.33, 2.46], [10.89, 10.42, 7.96], [0.72, 5.19, 6.69], [0.64, 2.62, 7.39], [5.64, 1.85, 7.25], [0.63, 9.29, 5.76], [9.99, 1.33, 0.93], [4.51, 0.0, 0.68], [9.06, 7.54, 2.5], [7.08, 9.84, 11.13], [10.39, 0.45, 5.79], [3.31, 1.25, 8.27], [9.36, 1.44, 3.49], [1.72, 4.33, 3.79], [6.84, 7.54, 9.69], [1.93, 6.4, 11.16], [6.3, 0.66, 3.12], [3.06, 6.24, 8.11], [8.0, 11.07, 4.99], [6.14, 7.78, 6.61], [2.95, 4.51, 1.43], [8.98, 8.17, 0.02], [4.84, 10.43, 7.28], [8.28, 3.12, 1.84], [4.43, 5.58, 10.82], [7.53, 9.55, 2.94], [8.17, 5.75, 0.62], [10.73, 10.37, 10.54], [0.85, 8.26, 9.33], [7.89, 7.75, 4.93], [6.76, 3.83, 11.01], [2.2, 4.03, 10.15], [2.04, 0.39, 1.64], [7.11, 1.28, 0.21], [2.38, 10.53, 10.5], [3.78, 1.63, 3.16], [3.42, 8.47, 5.85], [9.38, 0.88, 9.31], [5.73, 2.89, 1.96], [8.64, 9.52, 9.05], [9.44, 5.83, 9.2], [6.49, 7.1, 2.76], [5.64, 2.83, 4.6], [5.64, 9.84, 4.71], [7.41, 4.59, 8.66], [2.99, 1.94, 10.98], [10.88, 3.37, 5.05], [3.92, 5.69, 3.49], [9.22, 3.28, 10.26], [0.78, 8.66, 0.92], [1.6, 6.58, 2.49], [10.73, 6.36, 0.84], [1.74, 0.14, 6.45], [0.73, 2.17, 10.27], [1.26, 1.68, 3.78], [2.64, 10.59, 3.98]], "Si": [[9.52, 0.15, 4.48], [7.68, 7.95, 3.34], [7.77, 8.71, 10.2], [2.94, 5.09, 11.12], [0.24, 10.66, 6.48], [2.99, 0.38, 0.3], [9.21, 6.89, 1.0], [0.6, 3.14, 3.78], [4.76, 0.63, 8.01], [9.65, 2.32, 2.18], [5.33, 1.97, 3.3], [2.44, 0.71, 3.17], [7.0, 2.7, 0.93], [6.79, 10.61, 4.0], [0.95, 7.08, 1.09], [9.89, 10.55, 9.17], [8.68, 5.31, 7.86], [11.1, 3.8, 6.6], [2.55, 5.29, 2.8]]}}, "density": {"method": "The volume that VASP's r²SCAN+rVV10 gave after the learned potential's quench.", "known_error": "It was 4% from the measured density (root mean square) in 45 oxide glasses and dense films.", "g_per_cm3": 3.05}, "thermal_conductivity": {"method": "Calculated by the harmonic theory of Allen and Feldman, in r²SCAN+rVV10 without spin, by our plane-wave PAW DFT code. That relaxed the cell's atoms again at its volume, to 0.003 eV/Å, and found its force constants by perturbation theory, at 500 eV and Γ. They were interpolated to 4×4×4 wavevectors, with the long-ranged forces of the Born charges. A mode's diffusivity sums its couplings to the others by the heat flux, and we gave that sum's delta function a Gaussian's standard deviation of 1.4 meV, which is four spacings of the lower half of the modes. The modes have Bose–Einstein statistics, and the structure is frozen at every temperature. Anharmonicity, the long free paths of sound waves, any electrons' heat and a film's interfaces are left out.", "known_error": "It usually reads low, and it failed its check on films. For about 55 bulk oxide glasses at room temperature, it gave a median 0.8 of the measured value, and 0.65 to 1.1 for eight in ten. About a quarter of those were measured as diffusivities, which we multiplied by our own heat capacities. For 19 oxide and nitride films the median was 0.8 too, but that range was 0.5 to 1.6, and it predicted the changes between one laboratory's films no better than assuming none. In–Zn and In–Ga–Zn oxides read 0.45 to 0.75, and no oxide of Hf or Zr could be checked. Other temperatures are nearly unchecked, and the cold values can be much lower still, as Si₃N₄'s was at 100 K.", "at_300_k_w_per_m_k": 0.768, "along_x_y_and_z_at_300_k_w_per_m_k": [0.816, 0.684, 0.803], "by_temperature_w_per_m_k": {"100 K": 0.384, "150 K": 0.532, "200 K": 0.637, "250 K": 0.712, "300 K": 0.768, "400 K": 0.844, "500 K": 0.89, "600 K": 0.921}}, "dielectric_response": {"method": "Perturbation theory in r²SCAN+rVV10 by our DFT code, on a shifted 2×2×2 mesh, with the ions' part from the harmonic modes at Γ. One soft mode can dominate that part in a cell.", "known_error": "These weren't themselves checked against measurements. In 356 oxide cells both constants were a median 2% above those of a method in VASP, whose static constant erred by about 25% against measured oxides. That one was 1.6 to 1.8 times too high for five of nine films with much La or Zr, and only 0.4 to 0.6 of the four highest measured constants, those of Nb₂O₅, SrTa₂O₆, LaLuO₃ and a bismuth borate.", "electronic_dielectric_constant": 2.53, "static_dielectric_constant": 7.0, "mean_born_charges_e": {"Al": 2.66, "B": 2.39, "La": 3.78, "O": -1.76, "Si": 3.19}}, "run_times": ["r²SCAN+rVV10 relaxation, perturbation theory with a field and Allen–Feldman sums in our DFT code (97 atoms): 410 s on 16 vCPUs (AMD EPYC)."]}